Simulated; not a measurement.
{"formula": "Cs5AsSe4Cl2", "space_group": "Amm2", "property": "refractive index and optical absorption", "method": {"name": "r²SCAN+rVV10 by independent particles, moved to HSE06's gap, without excitons, local fields, phonons or spin–orbit coupling", "program": "dft", "known_error": "In our tests on 54 crystals with direct gaps over 1.2 eV, it missed the refractive index measured below the gap by 3% on average, while Abbe numbers were about a quarter too high, and absorption near the edge was often only half the measured."}, "notes": ["The onsets share the error of HSE06's gap. In our tests on 150 semiconductors to which it gave 1 to 4 eV, HSE06 missed the measured gap by 0.3 eV on average, and was up to about 1 eV too narrow in ionic ones.", "Coordinates of k are in the reciprocal axes of the conventional cell.", "The remaining notes are on the crystal's structure and ground state.", "The gap in r²SCAN+rVV10 is typically 20 to 30% too narrow, by our tests."], "structure": {"cell": {"a": 10.573, "b": 11.258, "c": 8.307}, "sites": [["Cs", "2a", 0, 0, 0], ["Cs", "8f", 0.2534, 0.1864, 0.4963], ["As", "2b", 0.5, 0, 0.0292], ["Se", "4c", 0.3198, 0, 0.8672], ["Se", "4e", 0.5, 0.1656, 0.1941], ["Cl", "4d", 0, 0.247, 0.2472]], "relaxed_in": "r²SCAN+rVV10", "starting_structure": "a calculated one from the Alexandria database"}, "values": {"refractive_index_at_long_wavelengths": 1.87, "electronic_permittivity": 3.49, "refractive_index_at_589_nm": 1.95, "refractive_index_at_589_nm_by_polarisation": {"along a": 1.95, "along b": 1.96, "along c": 1.94}, "birefringence_at_long_wavelengths": 0.012, "birefringence_at_589_nm": 0.019, "abbe_number": null, "onset_of_direct_absorption_at_1_per_μm_eV": 2.92, "onset_above_band_gap_eV": 0.47, "onset_of_direct_absorption_at_10_per_μm_eV": 3.32, "direct_absorption_at_589_nm_per_μm": 0, "efficiency_of_an_ideal_solar_cell_0.5_μm_thick_by_direct_absorption_percent": 6.4}, "ground_state": {"method": "r²SCAN+rVV10", "program": "dft", "energy_above_hull_meV_per_atom": 81, "magnetic_order": "none"}, "notes_on_the_results": {"notes": ["Every transition is moved up by 0.72 eV, which makes the least direct gap 2.46 eV, as in HSE06. That is also its band gap.", "The transition across r²SCAN+rVV10's least direct gap, at the zone-boundary point k = (0, 1, 0), is weak: its Kane energy 2|p|²/m is 0.03 eV, as a mean over polarisations (0.00 along a, 0.08 along b and 0.00 along c). No transition at that point up to 3.0 eV higher has a mean Kane energy of 1 eV.", "Direct absorption that is under 1 per μm, but can still matter in a thick piece, begins at the least direct gap of 2.46 eV.", "Some polarisation reaches 1 per μm at 2.90 eV, and at 3.12 eV all of them do, a spread of 0.22 eV. By axis, it is first reached at 2.90 eV along a, 3.12 eV along b and 2.91 eV along c. In between, the strongest absorption falls back to 1.7 per μm, at 3.12 eV.", "Up to 9 eV, the mean ε₂, smoothed by 0.1 eV, has peaks of 1.6 at 3.4 eV, 4.4 at 5.6 eV, 4.6 at 6.6 eV and 4.2 at 8.7 eV.", "The mean index rises by 0.0766 from 656 to 486 nm, for an Abbe number of 12.4, which doesn't count, since the crystal absorbs at or near those wavelengths.", "Sunlight (AM1.5G) offers 6.8 mA/cm² above the band gap of 2.46 eV, of which a film 500 nm thick on a mirror, with no reflection at its front, absorbs 3.2. With only the radiative loss of a perfect absorber with that gap, a film's efficiency would be 6.4%."]}, "run_times": {"this_property": ["HSE06 single point with band energies (12 atoms, 24 k-points, bands at 2 k-points): 41 s on 16 vCPUs (Intel Xeon).", "r²SCAN+rVV10 single point with independent-particle optics (12 atoms, 48 k-points, 152 bands, k·p interpolation between the k-points): 2.8 min on 4 vCPUs (Intel Xeon).", "r²SCAN+rVV10 single point with independent-particle optics (12 atoms, 48 k-points, 1 k-point for the optics, 27 empty bands): 90 s on 4 vCPUs (Intel Xeon).", "Together these used 28 vCPU-minutes."]}}